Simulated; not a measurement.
{"formula": "Co2Si3", "space_group": "P-4c2", "property": "vacancy", "of": {"defect": "Si vacancy", "charge": 0}, "method": {"name": "r²SCAN supercell, relaxed in a fixed cell", "program": "dft", "known_error": "In 25 pure metals the vacancy's energy was 0.3 eV from the measured one on average and up to 1.1 eV off; no alloy or metallic compound was checked, and of magnetic compounds only two oxides, whose O vacancies were 0.3 and 0.9 eV too high."}, "notes": ["An element's sites are numbered in the order in which the structure lists them.", "The remaining notes are on the crystal's structure and ground state.", "A real form can lie above another if it is made at high pressure or temperature. DFT can also misrank two forms, as r²SCAN puts rutile above anatase, and hcp Co above bcc.", "r²SCAN puts the magnetic metals Cr, Fe and Co too low in energy beside many of their compounds, so one that has been made can seem unstable, most of all where that element is among its competing phases."], "caution": "The crystal's structure or ground state is in some doubt; see the notes after the results.", "values": {"formation_energy_with_its_atom_put_in_its_element_eV": null, "element_as": null, "change_of_net_moment_muB": null}, "structure": {"cell": {"a": 5.349, "c": 8.336}, "sites": [["Co", "2a", 0, 0, 0.25], ["Co", "2d", 0.5, 0.5, 0], ["Co", "4i", 0, 0.5, 0.1304], ["Si", "4e", 0.3276, 0.3276, 0.25], ["Si", "8j", 0.152, 0.3007, 0.9057]], "relaxed_in": "r²SCAN", "starting_structure": "a calculated one from the Materials Project"}, "ground_state": {"method": "r²SCAN", "program": "dft", "energy_above_hull_meV_per_atom": 264, "magnetic_order": "ferromagnetic"}, "notes_on_the_results": {"notes": ["Its energy isn't settled. Of the 36 atoms over 5.0 Å away, it moves 10 by more than the 0.5 Å that is allowed. The largest such move is Si's 0.91 Å, so the supercell may be too small for it, or the crystal unstable. The crystal itself has a lower form, into which the defect lets it relax. With the atom put back, the supercell of 80 atoms relaxes to 45 meV per atom under the crystal, or 3.58 eV in all. There Si has moved furthest, by 0.96 Å, and to within 0.1 Å the space group is C2. It changes the moments of atoms over 5.0 Å away by up to 0.5 μB, so the supercell has left the crystal's magnetic state. In a supercell of 80 atoms that repeats every 10.7 Å, the calculation gave 0.00 eV for the vacancy on Si1, against Si (space group Fd-3m). The vacancy is set against the supercell relaxed without it, which lies 3.58 eV under the undistorted crystal. The cell's net moment changed by −15.05 μB. A lone vacancy's energy in this crystal may be very different, so nothing here counts as a value. A learned potential (PET-OMat) finds the crystal itself ready to distort, as DFT does, so DFT started from the undistorted crystal. Other minima weren't looked for, and one may be lower.", "The remaining notes are on the crystal's structure and ground state.", "Another structure of this formula, one from OQMD in space group P-3m1, lies 204 meV per atom below the crystal.", "DFT often gives a metal weak moments that the real one lacks, so this one's may not be real."]}, "run_times": {"this_property": ["The learned potential PET-OMat, relaxations of a supercell with a vacancy (79 atoms, 2 defect positions): 1.9 min on 16 vCPUs (Intel Xeon).", "r²SCAN relaxation in a fixed cell, 5 runs (16 k-points, spin-polarised): from 5.4 min (80 atoms, 11 steps) to 18 min (79 atoms, 32 steps) on 16 vCPUs (AMD EPYC), summing to 49 min.", "r²SCAN single point, 3 runs: from 48 s (20 atoms, 576 k-points, spin-polarised) to 5.2 min (80 atoms, 144 k-points) on 16 vCPUs (AMD EPYC), summing to 11 min.", "r²SCAN single point (20 atoms, 64 k-points, spin-polarised): 28 s on 4 vCPUs (AMD EPYC).", "Together these used 16 vCPU-hours.", "Its runs, timed or not, include those on the perfect crystal, but not any shared ones behind its element's energy."]}}